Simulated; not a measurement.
{"formula": "Ag2SeO4", "space_group": "Fddd", "property": "lattice thermal conductivity", "of": {"temperature_K": 600}, "method": {"name": "the phonons' Boltzmann equation by relaxation times, with three-phonon and isotope scattering, and wave-like tunnelling between branches, on forces from r²SCAN", "program": "The DFT code and phono3py 4.13, with our own scripts for the force constants", "known_error": "In our tests near 300 K, some in PBEsol, crystals that were too anharmonic for this method or had imaginary modes came out at 0.3 to 4 times the measured value."}, "notes": ["Wavevectors q are in the reciprocal axes of the conventional cell.", "The remaining notes are on the crystal's structure and ground state.", "r²SCAN puts Cu's and Ag's filled d levels too high, so such a compound's gap is typically 0.8 to 1.5 eV too narrow, and can close."], "caution": "Some of these results are doubtful; see the notes after them.", "values": {"conductivity_W_per_m_K": null}, "structure": {"origin_choice": 2, "cell": {"a": 5.818, "b": 11.063, "c": 12.824}, "sites": [["Ag", "16f", 0.125, 0.427, 0.125], ["Se", "8a", 0.125, 0.125, 0.125], ["O", "32h", 0.0347, 0.2856, 0.4492]], "relaxed_in": "r²SCAN", "starting_structure": "a measured one from the Crystallography Open Database"}, "ground_state": {"method": "r²SCAN", "program": "dft", "energy_above_hull_meV_per_atom": 0, "magnetic_order": "none"}, "notes_on_the_results": {"notes": ["The conductivity isn't settled, since the fitted force constants give imaginary phonons, among them a long sound wave of 4i cm⁻¹ at q = (1/9, 0, 0) (in the Brillouin zone of Fddd), moving the atoms mostly along b, with 59% of its kinetic energy on Ag, 22% on Se and 19% on O, which may be the fit's error or a real instability.", "With the imaginary modes simply left out, phono3py gives 0.66 W/(m K) at 600 K, as a mean over directions, with principal values from 0.54 to 0.87. That is by relaxation times and tunnelling, and without four-phonon scattering. It may be far off, and counts as no value. In our test in DFT, five real crystals with modes of up to 110i cm⁻¹ came out at 0.3 to 1.9 times their measured conductivities.", "A separate calculation of its harmonic spectrum, by frozen waves, found no imaginary mode at its own wavevectors.", "The remaining notes are on the crystal's structure and ground state.", "Its cell's b ends 6% longer than in the measured structure from which it began, which is beyond the usual error."]}, "run_times": {"this_property": ["Drawing of randomly displaced supercells: 2 s on 4 vCPUs (AMD EPYC).", "r²SCAN single point, 94 runs: from 9 s (42 atoms, 12 k-points) to 53 s (70 atoms, 3×3×3 k-mesh) on 16 vCPUs, summing to 30 min.", "r²SCAN single point, 10 runs (42 atoms): from 22 s to 26 s (both of those: 2×2×2 k-mesh) on 4 vCPUs (AMD EPYC), summing to 4.1 min.", "r²SCAN DFPT permittivity and Born charges with their ground state (14 atoms, 108 k-points, further k-points of its own for the field's response): 1.8 min on 16 vCPUs (Intel Xeon).", "phono3py, harmonic phonons, after a fit of force constants to given forces (14 atoms, 540 q-points): 2.5 min on 16 vCPUs (AMD EPYC).", "phono3py, phonon Boltzmann transport by relaxation times with three-phonon scattering, after a fit of force constants to given forces (14 atoms, 540 q-points): 4.9 min on 16 vCPUs (AMD EPYC).", "Together these used 11 vCPU-hours."]}}